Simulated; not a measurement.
{"formula": "FeSO4", "space_group": "Cmcm", "property": "band gap", "method": {"name": "HSE06, without phonons or spin–orbit coupling", "program": "dft", "known_error": "In our tests on 44 magnetic insulators of 3d metals, HSE06 missed the measured gap, mostly an edge of absorption, by 0.7 eV on average, and was usually too wide."}, "notes": ["Whether the gap is direct is judged in the zone of the magnetic cell, which is twice as large as the crystal's primitive cell and folds its bands.", "Excitations within a partly filled d shell can absorb light far below this gap.", "The remaining notes are on the crystal's structure and ground state.", "r²SCAN+U can choose the wrong magnetic order, or give one to a crystal that really has none."], "structure": {"cell": {"a": 5.274, "b": 8.01, "c": 6.607}, "sites": [["Fe", "4a", 0, 0, 0], ["S", "4c", 0, 0.3491, 0.25], ["O", "8f", 0, 0.2484, 0.0651], ["O", "8g", 0.2312, 0.4574, 0.25]], "relaxed_in": "r²SCAN+U (U = 2.5 eV on Fe)", "starting_structure": "a calculated one from the Materials Project"}, "values": {"band_gap_eV": 3.94, "gap_type": "direct", "least_direct_gap_eV": 3.94, "sizes_of_the_largest_moments_within_atomic_spheres_μB": {"Fe": 3.46}}, "measured": ["Measured: ordered moment 4.1 μB (orthorhombic, for Fe, 4.2 K).", "Measured: ordered moment 4.1 μB (CrVO4 type, for Fe)."], "ground_state": {"method": "r²SCAN+U", "program": "dft", "energy_above_hull_meV_per_atom": 0, "band_gap_eV": 3.28, "magnetic_order": "antiferromagnetic"}, "run_times": {"this_property": ["HSE06 single point with band energies (24 atoms, 24 k-points, bands at 1 k-point, spin-polarised): 4.2 min on 16 vCPUs (AMD EPYC)."]}}